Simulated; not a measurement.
{"formula": "YIrGe", "space_group": "P4/nmm", "property": "relaxed structure and formation energy", "method": {"name": "r²SCAN", "program": "our DFT code", "known_error": "On alloys and other crystals with few anions or none in our tests, it missed measured formation enthalpies by 0.05 eV per atom and volumes by 1.5% on average. Its competing phases and elements may have used any of our builds. Put on one zero, their energies agreed within 0.13 meV per atom in nine of ten, but about one magnetic run in fifty ended in another state."}, "notes": ["A learned potential took the relaxation's first steps, and DFT finished it. No distortion of lower symmetry was looked for, except any that an order of spins or orbitals brings, so the crystal may be unstable against one.", "The values with spin–orbit coupling rest on a further run, with no atom moved. All the others leave it out. In our tests on six compounds, our DFT code and VASP differed by 0.01 eV per atom on average in the coupling's effect on the formation energy.", "The hull is built from a list of measured and predicted phases of these elements, in the same method. Most of those were relaxed by a learned potential and then loosely by DFT, which in a few left the potential's cell as it was.", "In our tests the cohesive energies of 22 transition metals missed by 0.4 eV per atom on average, and a compound carries its elements' errors in proportion.", "The states at the Fermi level are averaged over about 0.1 eV.", "The formation energy is relative to hcp Y (ferromagnetic in r²SCAN, unlike the real metal; the moments lower that metal by about 40 meV per Y atom), fcc Ir and diamond Ge."], "structure": {"origin_choice": 2, "cell": {"a": 4.128, "c": 6.896}, "sites": [["Y", "2c", 0.25, 0.25, 0.3162], ["Ir", "2a", 0.75, 0.25, 0], ["Ge", "2c", 0.25, 0.25, 0.7806]], "relaxed_in": "r²SCAN", "before_relaxation": {"source": "a calculated one from the Alexandria database", "space_group": "P4/nmm", "origin_choice": 2, "cell": {"a": 4.149, "c": 6.927}, "sites": [["Y", "2c", 0.25, 0.25, 0.3191], ["Ir", "2a", 0.75, 0.25, 0], ["Ge", "2c", 0.25, 0.25, 0.779]]}}, "values": {"formation_energy_eV_per_atom": -0.928, "energy_above_hull_meV_per_atom": 88, "cohesive_energy_eV_per_atom": 5.97, "band_gap_eV": 0.0, "states_at_fermi_level_per_eV_per_atom": 0.4, "unenhanced_sommerfeld_coefficient_mJ_per_K2_per_mol_of_atoms": 0.94, "density_g_per_cm3": 10.0, "volume_Å3_per_atom": 19.59, "magnetic_order": "none", "formation_energy_with_spin_orbit_eV_per_atom": -0.917, "band_gap_with_spin_orbit_eV": 0.0, "states_at_fermi_level_with_spin_orbit_per_eV_per_atom": 0.38, "dimensions_of_bonding": 3, "is_polar": false, "nearest_neighbours_Å": {"Ir–Ge": 2.56, "Y–Ge": 2.99}, "neighbours": {"Y": "5 Ge (4 at 2.99 and 1 at 3.20 Å), 4 Ir at 3.00 Å and 4 Y at 3.87 Å [1 more Ge at 3.69 Å]", "Ir": "4 Ge at 2.56 Å, 4 Ir at 2.92 Å and 4 Y at 3.00 Å", "Ge": "4 Ir at 2.56 Å and 5 Y (4 at 2.99 and 1 at 3.20 Å) [1 more Y at 3.69 Å]"}, "lowest_mixture_of_other_formulas": [{"formula": "Y3Ir2Ge3", "space_group": "Cmcm", "share_of_atoms": 0.635, "formation_energy_eV_per_atom": -1.017, "structure_is_by_analogy": true}, {"formula": "Y4Ir7Ge6", "space_group": "Im-3m", "share_of_atoms": 0.27, "formation_energy_eV_per_atom": -0.942, "structure_is_by_analogy": true}, {"formula": "YIr2", "space_group": "Fd-3m", "share_of_atoms": 0.095, "formation_energy_eV_per_atom": -0.872, "structure_is_from": "the Materials Project"}], "energy_above_that_mixture_meV_per_atom": 54}, "notes_on_the_results": {"notes": ["The crystal lies 88 meV per atom above another structure of this formula, one from the Materials Project in space group Pnma. That structure has a formation energy of −1.017 eV per atom and 18.7 Å³ per atom, and is listed with 12 atoms in its primitive cell. On its own mesh of k-points, that structure's gap is zero in r²SCAN. The Materials Project or the COD lists a sample in that space group.", "No lower state came from starting with parallel or opposed spins. The first, coarse run had moments, which died in the relaxation."]}, "run_times": {"relaxation_and_ground_state": ["The learned potential PET-MAD, first guess at the structure, which DFT may not use (6 atoms): 17 s on 4 vCPUs (Intel Xeon).", "Our DFT code, r²SCAN single point, 11 runs: from 6 s (6 atoms, 288 k-points, light settings) to 29 s (12 atoms, 144 k-points, spin-polarised, light settings) on 4 vCPUs (Intel Xeon), summing to 3.0 min.", "Our DFT code, r²SCAN single point (12 atoms, 144 k-points, spin-polarised, light settings): 10 s on 16 vCPUs (Intel Xeon).", "Our DFT code, r²SCAN relaxation, 2 runs (6 atoms, 384 k-points, spin-polarised, 5 steps): 11 to 22 s each on 16 vCPUs (Intel Xeon).", "Our DFT code, r²SCAN single point with band energies (6 atoms, 384 k-points, bands at 186 k-points): 12 s on 4 vCPUs (Intel Xeon).", "Our DFT code, r²SCAN single point with density of states (6 atoms, 245 k-points, 1,960-point k-mesh for the density of states): 9 s on 4 vCPUs (Intel Xeon).", "Our DFT code, r²SCAN+SOC single point with density of states (6 atoms, 245 k-points, 1,960-point k-mesh for the density of states): 22 s on 16 vCPUs (Intel Xeon).", "Together these used 32 vCPU-minutes."]}}